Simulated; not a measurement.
{"stack_from_the_bottom_up": "Al3Sc(111) | 7 atomic planes of N-terminated TiN(111) | Al3Sc(111)", "subject": "The electrical resistance and the adhesion of a thin crystalline layer between two conductors, as at the floor of a via in a chip's wiring.", "series": ["Conductors on both sides of 7 atomic planes of N-terminated TiN(111) (what changes is the conductor, and with it the match of the lattices)", "Films of N-terminated TiN(111) between two crystals of Al3Sc(111) (what changes is the film's thickness)", "Liners between two crystals of Al3Sc(111) (what changes is the liner, which is one sheet, a film of about 1 nm, or a few such films)"], "method": {"structure": "Plane-wave PAW r²SCAN in our DFT code, at 0 K, with a smooth cutoff centred on 510 eV and no spin–orbit coupling. The slab has 68 atoms and 30 Å², with vacuum beyond it and a dipole correction. Its crystals share one plane lattice, at which each bulk was relaxed along the normal. Each lead's outer planes keep that bulk's spacing, and the upper ones move as one block. The rest was relaxed with 28 k-points in the plane and 0.2 eV of Gaussian smearing, without spin.", "search": "The learned potentials PET-MAD-XS and PET-MAD proposed forms, in 360 relaxations and short anneals. Those varied each crystal's translation and twin, and the number of each lead's atoms at its face (by whole formula units), which come from or go to its bulk. 2 of 2 independent searches ended within 0.01 J/m² of PET-MAD's lowest. r²SCAN relaxed 6 forms, and the lowest that kept both leads' crystals whole is given. The faces, their terminations and orientation, and the repeat were chosen, and not searched. The interfaces were kept sharp, so mixing and reaction weren't tried.", "resistance": "Landauer transmission at zero bias between two semi-infinite perfect crystals, from plane-wave PAW DFT in our DFT code, in r²SCAN, PBEsol and LAK (the meta-GGA of Lebeda, Aschebrock and Kümmel), all on one structure. The junction's potential comes from a slab of 100 atoms, with about 15 Å or more of each crystal, k-points that span 38 Å or more, a Gaussian smearing of 0.1 eV and no search for lower electronic states. Each crystal's potential comes from a bulk run of its own. The plane waves fade out smoothly around 510 eV in r²SCAN, 480 eV in PBEsol and 570 eV in LAK. The conductance per area, G, is averaged over the electrons' energies at 300 K, with the atoms at rest, and is summed over 1,894 inequivalent k-points in r²SCAN, which the program refined. With G₁ and G₂ the perfect crystals' ballistic conductances, the specific resistance is 1/G − (1/G₁ + 1/G₂)/2, a formula that takes the arriving electrons' directions to be randomised. 1 fΩ m² is 10⁻¹⁵ Ω m².", "adhesion": "The work of adhesion parts two materials. A bare lead is left with a perfect, pure face, for which any atoms come from or go to its bulk, and a film stays on its other side. The stack has the same layers from both ends, so only its upper side was parted. Each half keeps the stack's plane lattice, and was shaken and relaxed by r²SCAN, with no search for reconstructions. The energies are single points with 52 k-points and 0.15 eV of smearing, extrapolated to none, each with a search for lower electronic states, which tries other magnetic orders in r²SCAN only. PBEsol and RPBE use r²SCAN's structures, scaled evenly to their own mean volume of the two leads."}, "checks_and_errors": {"resistance": "This method missed its lab check. On sharp joins of 27 pairs of elemental metals, the main method differed from the resistances measured in cold, mostly sputtered multilayers by a factor of 1.8 on average, with 16 too high, and several off by over threefold. A magnet counted by a quarter of the sum of its two spins' resistances. Without the 4 pairs that mix most in those samples the mean factor was 1.6. Where two pairs' measurements differ by over 75%, it ordered them rightly 83% of the time. Through a layer of h-BN it was many orders of magnitude under the one measurement, whose transferred sheet may not have been in clean contact. We found no usable measurement for a conducting liner, a residue or a compound's join. As a second code, SIESTA with TBtrans repeated 88 of our smaller junctions in PBEsol, on the same structures and by the same formula. Of those, 53 had a liner or residue, and 81 were drawn at random. It gave no result on 2 more. It hadn't finished 2 more. Our DFT code's whole resistance differed from SIESTA's by a median 1.9%, and by at most 17%.", "adhesion": "Works of adhesion missed our lab check, on 12 similar pairs, nearly all with Cu. Clean cells at 0 K differed from the measurements, most of which were made hot, by 99% of their size on average (10 too high).", "our_tests_of_these_stacks": "In 12 stacks, longer leads with refined k-points moved the resistance by under 4%, but by 9% through graphene. In eight, denser k-points moved the work by under 1%. Relaxing 4 Å more of each lead moved the work by up to 3%, and the resistance by up to 4% in six joins and by 5, 9 and 21% through three crystalline films. In 11 such stacks drawn at random, a search of twice the effort from another seed found a form over 0.01 J/m² lower once, by 0.08 J/m². The match matters more: Mo(001) | TiN(001) | Mo(001) had about three times the resistance and twice the adhesion with Mo[100] along TiN[110], atom for atom, as with their cube axes aligned, at 8:9 cells. ", "limits": "The film has no vacancies or grain boundaries, and its atoms are at rest, so it lacks a real film's own resistivity, and its resistance needn't rise with its thickness. A real liner is often amorphous, off its formula or oxidised. A small repeat has no widely spaced misfit dislocations, and fixes the crystals' orientation and strain."}, "layers_in_r²SCAN": {"lower Al3Sc": {"crystal": "L12", "surface_cells": 1, "principal_strains_in_the_plane_percent": [1.2, 1.2], "strain_along_the_normal_percent": -0.5}, "TiN": {"crystal": "rock salt", "surface_cells": 4, "principal_strains_in_the_plane_percent": [-2.3, -2.3], "height_from_its_lowest_atom_to_its_highest_A": 7.78, "mean_and_largest_distance_of_an_atom_from_its_crystal's_site_A": [0.04, 0.17], "least_angle_between_its_closest_rows_of_metal_atoms_and_those_of_the_crystal_below_deg": 0}, "upper Al3Sc": {"crystal": "L12", "surface_cells": 1, "principal_strains_in_the_plane_percent": [1.2, 1.2], "strain_along_the_normal_percent": -0.5, "least_angle_between_its_closest_rows_of_metal_atoms_and_those_of_the_crystal_below_deg": 0, "orientation": "the lower lead's"}, "atoms_added_to_the_lower_and_the_upper_lead's_perfect_face": [0, 0]}, "resistance": {"by_method": {"r²SCAN": {"specific_resistance_fOhm_m2": 4.82, "conductance_per_fOhm_m2": 0.1499, "perfect_crystal's_ballistic_conductance_per_fOhm_m2": 0.54, "percent_of_channels_reflected": 72.2, "program's_estimate_of_the_k_sum's_error_in_the_conductance_percent": 1.0}, "PBEsol": {"specific_resistance_fOhm_m2": 4.39, "conductance_per_fOhm_m2": 0.1607, "perfect_crystal's_ballistic_conductance_per_fOhm_m2": 0.545, "percent_of_channels_reflected": 70.5, "program's_estimate_of_the_k_sum's_error_in_the_conductance_percent": 1.0}, "LAK": {"specific_resistance_fOhm_m2": 5.05, "conductance_per_fOhm_m2": 0.1448, "perfect_crystal's_ballistic_conductance_per_fOhm_m2": 0.539, "percent_of_channels_reflected": 73.1, "program's_estimate_of_the_k_sum's_error_in_the_conductance_percent": 1.0}}, "range_across_methods_as_percent_of_their_mean": 13.9, "what_it_adds_to_a_via_of_10_by_10_nm_in_r²SCAN_ohm": 48.2}, "adhesion": {"TiN | upper Al3Sc": {"work_of_adhesion_J_m2": {"r²SCAN": 4.51, "PBEsol": 5.09, "RPBE": 3.6}, "work_functions_of_the_parted_faces_in_r²SCAN_eV": {"lower half": 7.24, "upper half": 4.31}}}, "with_copper_for_comparison": {"Cu(111) | 7 atomic planes of N-terminated TiN(111) | Cu(111)": {"specific_resistance_fOhm_m2": {"r²SCAN": 2.62, "PBEsol": 2.2, "LAK": 2.89}, "work_of_adhesion_J_m2": {"r²SCAN": 1.85, "PBEsol": 2.19, "RPBE": 0.94}}}, "bonds_and_charges_in_r²SCAN": {"lower Al3Sc | TiN": {"spacing_of_the_two_first_layers_A": 1.14, "their_ranges_of_heights_A": [0.18, 0.14], "pairs_of_the_two_materials": {"Al-N": {"shortest_A": 1.99, "within_2.3_A": {"per_nm2": 30.4, "mean_A": 2.0}}, "Al-Ti": {"shortest_A": 2.95, "within_3.19_A": {"per_nm2": 30.4, "mean_A": 2.97}}, "Sc-N": {"shortest_A": 2.17, "within_2.59_A": {"per_nm2": 10.1, "mean_A": 2.17}}, "Sc-Ti": {"shortest_A": 3.09, "within_3.48_A": {"per_nm2": 10.1, "mean_A": 3.09}}}, "atoms_at_the_interface": {"lower Al3Sc": {"Al": {"atoms": 3}, "Sc": {"atoms": 1}}, "TiN": {"N": {"atoms": 4}}}}, "TiN | upper Al3Sc": {"spacing_of_the_two_first_layers_A": 1.14, "their_ranges_of_heights_A": [0.14, 0.18], "pairs_of_the_two_materials": {"N-Al": {"shortest_A": 1.99, "within_2.3_A": {"per_nm2": 30.4, "mean_A": 2.0}}, "N-Sc": {"shortest_A": 2.17, "within_2.59_A": {"per_nm2": 10.1, "mean_A": 2.17}}, "Ti-Al": {"shortest_A": 2.95, "within_3.19_A": {"per_nm2": 30.4, "mean_A": 2.97}}, "Ti-Sc": {"shortest_A": 3.09, "within_3.48_A": {"per_nm2": 10.1, "mean_A": 3.09}}}, "atoms_at_the_interface": {"TiN": {"N": {"atoms": 4}}, "upper Al3Sc": {"Sc": {"atoms": 1}, "Al": {"atoms": 3}}}}, "the leads' deeper relaxed planes": {"lower Al3Sc": {"Al": {"atoms": 6}, "Sc": {"atoms": 2}}, "upper Al3Sc": {"Sc": {"atoms": 2}, "Al": {"atoms": 6}}}}, "structure": {"about": "The relaxed slab. Its first 8 atoms and its next 8 are perfect crystal, which the lower and the upper lead continue.", "cell_A": [[5.848, 0.0, 0.0], [-2.924, 5.0645, 0.0], [0.0, 0.0, 43.0]], "atoms_A": [["Al", 1.462, 4.22, 8.849], ["Al", 0.0, 1.688, 8.849], ["Al", -1.462, 4.22, 8.849], ["Sc", 2.924, 1.688, 8.849], ["Al", 1.462, 0.844, 6.5], ["Al", 2.924, 3.376, 6.5], ["Al", 4.386, 0.844, 6.5], ["Sc", 0.0, 3.376, 6.5], ["Sc", 1.462, 0.851, 32.964], ["Al", 2.924, 3.384, 32.964], ["Al", 4.386, 0.851, 32.964], ["Al", 0.0, 3.384, 32.964], ["Sc", 1.462, 4.228, 35.313], ["Al", 0.0, 1.695, 35.313], ["Al", -1.462, 4.228, 35.313], ["Al", 2.924, 1.695, 35.313], ["Al", 1.414, 4.198, 16.026], ["Al", -0.001, 1.745, 16.025], ["Al", -1.417, 4.198, 16.025], ["Sc", 2.922, 1.693, 15.85], ["Al", 1.448, 0.839, 13.577], ["Al", 2.922, 3.395, 13.577], ["Al", 4.398, 0.838, 13.578], ["Sc", -0.002, 3.379, 13.587], ["Al", -1.464, 2.533, 11.208], ["Al", 2.922, 0.002, 11.208], ["Al", 1.461, 2.533, 11.209], ["Sc", -0.001, 0.002, 11.238], ["N", -0.001, 5.03, 17.158], ["N", -0.002, 0.004, 17.018], ["N", -1.43, 2.554, 17.158], ["N", 1.427, 2.555, 17.159], ["Ti", 1.472, 0.854, 18.448], ["Ti", 4.375, 0.855, 18.45], ["Ti", 2.924, 3.368, 18.449], ["Ti", -0.002, 3.38, 18.484], ["N", -1.468, 4.228, 19.669], ["N", 1.468, 4.228, 19.67], ["N", 2.924, 1.692, 19.658], ["N", -0.001, 1.685, 19.67], ["Ti", 0.003, 0.005, 20.899], ["Ti", 2.92, 0.009, 20.907], ["Ti", 1.465, 2.531, 20.906], ["Ti", -1.466, 2.535, 20.914], ["N", 2.93, 3.376, 22.144], ["N", -0.006, 3.376, 22.143], ["N", 1.462, 0.848, 22.156], ["N", 4.386, 0.855, 22.144], ["Ti", 1.464, 4.224, 23.33], ["Ti", -1.463, 4.236, 23.364], ["Ti", 0.01, 1.684, 23.363], ["Ti", 2.914, 1.686, 23.365], ["N", 1.463, 2.575, 24.655], ["N", -1.46, 2.536, 24.796], ["N", 2.891, 5.05, 24.655], ["N", 0.034, 5.049, 24.654], ["Sc", 1.464, 0.847, 25.963], ["Al", 2.879, 3.406, 25.789], ["Al", 4.386, 0.795, 25.788], ["Al", 0.048, 3.407, 25.788], ["Sc", 1.464, 4.225, 28.227], ["Al", -0.013, 1.701, 28.236], ["Al", -1.461, 4.209, 28.237], ["Al", 2.938, 1.7, 28.237], ["Sc", -1.462, 2.538, 30.576], ["Al", 2.925, 0.007, 30.605], ["Al", 1.463, 2.538, 30.605], ["Al", 0.001, 0.006, 30.605]]}, "run_times": ["r²SCAN relaxation of a bulk crystal, in our DFT code (4 atoms): 11 s on 16 vCPUs (AMD EPYC).", "r²SCAN relaxation of a bulk crystal, in our DFT code (2 atoms): 5 s on 8 vCPUs (AMD EPYC).", "r²SCAN relaxation of the bulk crystals on their common plane lattice, in our DFT code (4 atoms): 49 s on 16 vCPUs (AMD EPYC).", "search for the stack's forms with the learned potentials PET-MAD-XS and PET-MAD, 2 runs (68 atoms): 276 to 353 s each on 16 vCPUs (Intel Xeon).", "r²SCAN relaxation of the stack, in our DFT code, 6 runs (68 atoms): 13 to 19 s each on one H200.", "r²SCAN single point, in our DFT code (68 atoms): 35 s on one H200.", "r²SCAN relaxation of one of the parted halves, in our DFT code (48 atoms): 15 s on one H200.", "r²SCAN single point, in our DFT code, 2 runs (20 to 48 atoms): 187 to 506 s each on 16 vCPUs (AMD EPYC).", "PBEsol relaxation of a bulk crystal, in our DFT code (4 atoms): 15 s on 16 vCPUs (AMD EPYC).", "PBEsol single point, in our DFT code (48 atoms): 17 s on one H200.", "RPBE relaxation of a bulk crystal, in our DFT code (4 atoms): 18 s on 16 vCPUs (AMD EPYC).", "RPBE single point, in our DFT code (48 atoms): 15 s on one H200.", "r²SCAN relaxation of one of the parted halves, in our DFT code (20 atoms): 34 s on 16 vCPUs (Intel Xeon).", "PBEsol single point, in our DFT code, 2 runs (20 to 68 atoms): 86 to 347 s each on 16 vCPUs (AMD EPYC).", "RPBE single point, in our DFT code, 2 runs (20 to 68 atoms): 85 to 308 s each on 16 vCPUs (AMD EPYC).", "r²SCAN transmission in our DFT code, 2 runs (100 atoms): 66 to 116 s each on one H200.", "PBEsol transmission in our DFT code, 2 runs (100 atoms): 26 to 96 s each on one H200.", "LAK transmission in our DFT code, 2 runs (100 atoms): 32 to 129 s each on one H200."]}